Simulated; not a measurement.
{"formula": "KZnAs", "space_group": "P6_3/mmc", "property": "Bader charges", "method": {"name": "r²SCAN+rVV10, with Bader's analysis of the density", "program": "our DFT code", "known_error": "In our tests on over 100 crystals, our DFT code's and VASP's mean charges of an element differed by 0.01 e in the median, and by about 0.3 e at most, in perchlorates, where our DFT code's match a calculation with all the electrons."}, "notes": ["A Bader charge is not an oxidation state: in a salt it's usually smaller, and in an alloy it also counts how the atoms share the space.", "Our own script averages the atoms' charges, and gives any maximum of the density on a bond between two like atoms of a non-metal or metalloid to those atoms."], "caution": "The crystal's structure or ground state is in some doubt; see the notes after the results.", "values": {"mean_charges_e": {"K": 0.76, "Zn": 0.36, "As": -1.13}, "mean_basin_volumes_Å3": {"K": 21.6, "Zn": 19.8, "As": 35.7}}, "structure": {"cell": {"a": 4.196, "c": 10.109}, "sites": [["K", "2a", 0, 0, 0], ["Zn", "2c", "1/3", "2/3", 0.25], ["As", "2d", "1/3", "2/3", 0.75]], "relaxed_in": "r²SCAN+rVV10", "starting_structure": "a measured one from the Crystallography Open Database"}, "ground_state": {"method": "r²SCAN+rVV10", "program": "our DFT code", "energy_above_hull_meV_per_atom": 0, "magnetic_order": "none"}, "notes_on_the_results": {"notes": ["The remaining notes are on the crystal's structure and ground state.", "At its size, the gap in r²SCAN+rVV10 is typically 20 to 40% too narrow, by our tests, and can be under half the real one."]}, "run_times": {"this_property": ["Our DFT code, r²SCAN+rVV10 single point with Bader charges (6 atoms, 324 k-points): 10 s on 4 vCPUs (AMD EPYC)."]}}